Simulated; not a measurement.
{"formula": "Sc2IrPt3Si4", "space_group": "P-4m2", "property": "orbital make-up of the electronic states", "method": {"name": "r²SCAN, with Löwdin's projections of the states", "program": "our DFT code", "known_error": "In our tests on 61 crystals, our DFT code and VASP agreed within 0.05 eV on a centre and 1 point on a share nine times in ten, but another choice of orbitals often changes a share by 10 to 60% of itself, and typically moves a centre by 0.1 eV, or by 0.3 for an early metal's d and 0.7 for a metal's p."}, "notes": ["Our DFT code projects the states on free atoms' orbitals, made orthogonal by Löwdin's method, and our own script averages over energy, so counts and shares are approximate.", "A shell's centre is the mean energy of the middle 80% of its filled states, over all its element's atoms, and its marks are the means around their 10% and 90% points. Its count includes its share of the bonds, so a formally empty shell has one too.", "Energies are from the Fermi level, and states are counted down to −12 eV, or −17 for Sc 3d and Si 3p. A shell may have gaps between its marks, so its centre is a mean and needn't be a level. Weight in a distant band can pull a mark far out, and the centre too.", "Densities of states are of both spins, and are converged to about 5%, except beside narrow peaks and in dips. Those at the Fermi level are averaged over about 0.1 eV, so beside a steep edge they take in its tail.", "The rest of the states lies in shells that aren't named, such as most elements' outer s, or in no orbital, as between the atoms. Most metals' empty p shells aren't projected on, so their neighbours' counts and shares take in part of that weight.", "The d shell of Sc is wide enough to take in part of the neighbours' states, so its weight in the filled states and at the Fermi level can be too high.", "These states are calculated without spin–orbit coupling, which would split Ir 5d and Pt 5d."], "structure": {"cell": {"a": 3.949, "c": 10.285}, "sites": [["Sc", "2g", 0, 0.5, 0.2388], ["Ir", "1a", 0, 0, 0], ["Pt", "1b", 0.5, 0.5, 0], ["Pt", "2g", 0, 0.5, 0.6355], ["Si", "1c", 0.5, 0.5, 0.5], ["Si", "1d", 0, 0, 0.5], ["Si", "2g", 0, 0.5, 0.8628]], "relaxed_in": "r²SCAN", "starting_structure": "a calculated one from the Alexandria database"}, "values": {"filled_shells": {"Sc 3d": {"electrons_per_atom": 1.8, "centre_eV": -2.27, "lower_mark_eV": -6.9, "upper_mark_eV": -0.2}, "Ir 5d": {"electrons_per_atom": 8.1, "centre_eV": -3.78, "lower_mark_eV": -6.8, "upper_mark_eV": -1.7}, "Pt 5d": {"electrons_per_atom": 8.9, "centre_eV": -4.96, "lower_mark_eV": -7.1, "upper_mark_eV": -2.6}, "Si 3p": {"electrons_per_atom": 2.9, "centre_eV": -4.65, "lower_mark_eV": -8.2, "upper_mark_eV": -1.0}}, "states_at_the_fermi_level_per_eV_per_atom": 0.38, "mean_states_per_eV_per_atom_in_ranges_from_the_fermi_level": {"−1.5 to 0 eV": 0.42, "−0.3 to 0 eV": 0.39, "0 to 0.3 eV": 0.4, "0 to 1.5 eV": 0.45}, "shares_at_the_fermi_level_percent": {"Sc 3d": 42, "Si 3p": 25, "Pt 5d": 12, "Ir 5d": 7, "the rest": 14}, "states_at_the_fermi_level_per_eV_per_atom_of_its_element": {"Sc 3d": 0.81, "Ir 5d": 0.26, "Pt 5d": 0.15, "Si 3p": 0.24}}, "ground_state": {"method": "r²SCAN", "program": "our DFT code", "energy_above_hull_meV_per_atom": 33, "magnetic_order": "none"}, "notes_on_the_results": {"notes": ["Within 1.5 eV of the Fermi level the density of states, per eV and atom and averaged over about 0.1 eV, is highest (0.87) at +1.30 eV. It stays above half of that from +0.93 to +1.48 eV. Within 1.5 eV of the Fermi level it is lowest (0.23) at +0.75 eV."]}, "run_times": {"this_property": ["Our DFT code, r²SCAN single point with density of states (10 atoms, 324 k-points, 2,023-point k-mesh for the density of states): 24 s on 16 vCPUs (AMD EPYC)."]}}